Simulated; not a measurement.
{"material": "amorphous TiO₂ on monolayer WS₂", "family": "amorphous insulators on monolayer channels", "design": {"channel": "WS2", "host": "Ti", "guest": null, "share": 0.1, "nitrogen": 0}, "what": "one periodic stack of amorphous TiO₂ and monolayer WS₂, with two interfaces", "formula": "Ti38W12H8O80S24", "method": "A stack is periodic, with one perfect trigonal prismatic sheet of 12 formula units between the two faces of a film of the insulator. The film was melted and quenched alone by the learned potential PET-MAD, with every mass set to 25 u, and four hydrogens on each face, which extra anions balance (two H₂O in an oxide). Restraints kept it within 21 Å, the anions apart, and each hydrogen on an anion near its face. That potential, with D3's dispersion, laid the sheet on the film and set the stack's height. Then r²SCAN+rVV10 relaxed its atoms for up to about eight steps at Γ, and r²SCAN at one other k-point lined up the sheet and the film's middle by the potentials at their atoms. The insulator's edges are medians over 6 cells of the glass alone, which PET-MAD quenched and r²SCAN relaxed. They are from PBE0 with 1/ε∞ of exact exchange, in one snapshot of PET-MAD's zero-point and 300 K vibrations. The sheet is cut from the 2H crystal, as r²SCAN+rVV10 relaxes that. Its edges are the free sheet's in HSE06, each moved as spin–orbit coupling moves r²SCAN's. The code is our DFT code, but for the crystal, the spin–orbit shifts and the glass's ε∞, which are VASP's.", "check_against_measurements": {"summary": "This method failed its check, against 20 barriers for holes by photoemission on MoS₂ and WS₂ of one or more layers. A change of insulator was 1.31 eV off (root mean square), where 0.5 was allowed and predicting no change gives 1.28. The values were 1.0 eV off, and the worst, one each of TiO₂ and ZnO, 2.5 eV. Three changes of channel on silica were 0.95 eV off, against 0.57. Six conduction edges by internal photoemission were from 0.4 eV too low to 1.4 eV too high. These figures are from before hydrogen was tethered to the anions in the melt. The channel's gap, which the barrier for electrons subtracts, is unchecked, as are the density, the permittivity and the bonds.", "properties": {}}, "caveats": ["The barriers rest on the dipoles of the film's faces, which the potential and the assumed amount of hydrogen set, and the standard errors leave that out. The potential feels no long-range field, and nothing keeps a film unpolarised. So a stack's barriers are for the film's middle, between faces whose own can differ by 2 eV. An insulator that is grown on a sheet may meet it quite differently, and its screening of the sheet's gap isn't included.", "A stack has a gap if r²SCAN gives it over 0.3 eV at its one k-point. The others are averaged in, and the mean is unsound if they are the majority.", "By our own rule, a cell is partly crystallised if its cations' strongest Bragg peak is over half a perfect crystal's. Glassy ones have 0.15 to 0.4 of it, and some lie between.", "The hybrid's gaps of these glasses can miss those of real films by about 2 eV either way. Silica's is 9.9 eV against a measured 8.9 (Afanas'ev and Stesmans, 2000).", "The quick quench leaves defects in some films, such as molecules of water, or silicon with under four anions."], "this_stack": {"electron_barrier_ev": -0.012, "hole_barrier_ev": 2.583, "r2scan_gap_at_one_k_point_ev": 1.502}, "mean_of_all_stacks": {"electron_barrier_ev": -0.002, "hole_barrier_ev": 2.573, "percent_with_a_gap": 100.0}, "partly_crystallised": false, "strongest_bragg_peak_of_the_cations": 0.258, "closest_pair_across_without_hydrogen": {"atoms": "S–O", "angstrom": 2.9}, "hydrogens_on_no_anion": 0, "oxygens_with_two_or_more_hydrogens": 1, "quench_ps": 14.1, "structure_from_learned_potential": {"lattice_angstrom": [[10.97, 0.0, 0.0], [-5.485, 9.5, 0.0], [0.0, 0.0, 23.22]], "sites_fractional": [["W", 0.1841, 0.6542, 0.0639], ["S", 0.8483, 0.3202, 0.9973], ["S", 0.853, 0.3226, 0.1311], ["W", 0.3504, 0.9882, 0.0648], ["S", 0.017, 0.6551, 0.9973], ["S", 0.018, 0.6549, 0.1312], ["W", 0.1845, 0.1548, 0.0642], ["S", 0.8507, 0.8216, 0.9978], ["S", 0.8506, 0.8213, 0.1323], ["W", 0.3515, 0.4879, 0.0636], ["S", 0.0166, 0.1533, 0.9974], ["S", 0.0177, 0.1555, 0.1313], ["W", 0.5168, 0.8206, 0.0653], ["S", 0.1843, 0.4884, 0.9961], ["S", 0.1843, 0.4862, 0.1297], ["W", 0.5172, 0.3213, 0.0647], ["S", 0.1841, 0.9878, 0.9974], ["S", 0.1839, 0.9891, 0.1318], ["W", 0.6834, 0.6546, 0.0646], ["S", 0.3511, 0.3205, 0.9969], ["S", 0.3504, 0.3216, 0.1317], ["W", 0.8496, 0.9874, 0.0652], ["S", 0.5182, 0.656, 0.9969], ["S", 0.5164, 0.6534, 0.132], ["W", 0.6834, 0.1543, 0.0657], ["S", 0.3512, 0.8221, 0.9975], ["S", 0.3493, 0.8206, 0.1319], ["W", 0.8503, 0.4882, 0.0645], ["S", 0.5179, 0.1543, 0.9981], ["S", 0.5165, 0.1551, 0.1324], ["W", 0.0173, 0.8218, 0.0648], ["S", 0.6836, 0.4876, 0.9973], ["S", 0.6838, 0.4885, 0.1317], ["W", 0.0173, 0.3211, 0.0634], ["S", 0.6826, 0.9882, 0.9986], ["S", 0.6836, 0.9879, 0.1329], ["O", 0.2788, 0.4575, 0.3757], ["Ti", 0.5002, 0.1456, 0.7174], ["O", 0.7616, 0.0434, 0.6639], ["O", 0.0279, 0.2684, 0.4201], ["Ti", 0.443, 0.6123, 0.7112], ["Ti", 0.7155, 0.1488, 0.6174], ["Ti", 0.3599, 0.0218, 0.4834], ["Ti", 0.6236, 0.9147, 0.7233], ["O", 0.1761, 0.6646, 0.5772], ["O", 0.8058, 0.2902, 0.4655], ["O", 0.509, 0.5876, 0.5029], ["O", 0.3002, 0.8928, 0.4295], ["O", 0.642, 0.5603, 0.5925], ["Ti", 0.8383, 0.4302, 0.7145], ["O", 0.1775, 0.992, 0.5094], ["Ti", 0.1043, 0.7887, 0.5518], ["O", 0.0187, 0.7425, 0.7426], ["O", 0.5622, 0.121, 0.4948], ["Ti", 0.691, 0.3217, 0.5115], ["Ti", 0.8593, 0.6682, 0.4742], ["O", 0.3712, 0.52, 0.2769], ["O", 0.5286, 0.0355, 0.6208], ["O", 0.7092, 0.2612, 0.6843], ["O", 0.5409, 0.9196, 0.423], ["Ti", 0.0963, 0.9379, 0.3346], ["Ti", 0.7181, 0.4552, 0.2979], ["O", 0.8246, 0.9829, 0.8889], ["O", 0.7374, 0.9186, 0.4719], ["O", 0.0971, 0.4076, 0.5297], ["O", 0.0697, 0.2088, 0.7189], ["O", 0.05, 0.5031, 0.4218], ["O", 0.8233, 0.8052, 0.6835], ["O", 0.5557, 0.4736, 0.8578], ["Ti", 0.8239, 0.6815, 0.7427], ["Ti", 0.8893, 0.9526, 0.8224], ["O", 0.0753, 0.9956, 0.7032], ["O", 0.2263, 0.6691, 0.3398], ["Ti", 0.0976, 0.6968, 0.2852], ["O", 0.4965, 0.3114, 0.5382], ["Ti", 0.1625, 0.4227, 0.4501], ["Ti", 0.0975, 0.251, 0.5719], ["Ti", 0.4758, 0.5166, 0.3374], ["O", 0.2553, 0.5146, 0.725], ["O", 0.4798, 0.2783, 0.6653], ["O", 0.5794, 0.561, 0.7335], ["O", 0.3015, 0.0475, 0.7332], ["Ti", 0.4665, 0.409, 0.4774], ["O", 0.8196, 0.7404, 0.4145], ["O", 0.0706, 0.7611, 0.3601], ["O", 0.0684, 0.0113, 0.4024], ["O", 0.8084, 0.986, 0.7598], ["O", 0.5241, 0.7544, 0.764], ["O", 0.3544, 0.1659, 0.4394], ["O", 0.7607, 0.4955, 0.7712], ["O", 0.0563, 0.8277, 0.6224], ["O", 0.0161, 0.3164, 0.626], ["O", 0.2625, 0.1061, 0.322], ["O", 0.1624, 0.5911, 0.2389], ["O", 0.5474, 0.2458, 0.7801], ["O", 0.9454, 0.3715, 0.756], ["O", 0.5162, 0.3659, 0.3028], ["O", 0.7147, 0.3389, 0.2416], ["O", 0.9261, 0.5995, 0.5635], ["Ti", 0.3893, 0.8431, 0.6079], ["O", 0.017, 0.3752, 0.3165], ["O", 0.4873, 0.404, 0.4006], ["O", 0.5061, 0.7757, 0.657], ["O", 0.4735, 0.9243, 0.2834], ["O", 0.7981, 0.4174, 0.3554], ["O", 0.7845, 0.3311, 0.5774], ["O", 0.424, 0.5268, 0.6333], ["O", 0.9234, 0.8811, 0.3059], ["O", 0.8253, 0.7678, 0.8116], ["Ti", 0.1714, 0.705, 0.414], ["O", 0.7267, 0.8185, 0.5899], ["O", 0.8168, 0.5744, 0.6703], ["Ti", 0.5885, 0.991, 0.3468], ["Ti", 0.1494, 0.87, 0.6961], ["Ti", 0.4571, 0.3725, 0.6111], ["O", 0.6713, 0.6216, 0.3086], ["Ti", 0.1588, 0.1154, 0.4622], ["Ti", 0.545, 0.6779, 0.584], ["Ti", 0.21, 0.5015, 0.3118], ["O", 0.3749, 0.1641, 0.8863], ["O", 0.3148, 0.9085, 0.5514], ["Ti", 0.7042, 0.0791, 0.4639], ["Ti", 0.4277, 0.2146, 0.3575], ["O", 0.5454, 0.6777, 0.3901], ["Ti", 0.9086, 0.3329, 0.3827], ["O", 0.8977, 0.6189, 0.2648], ["O", 0.7683, 0.0879, 0.5472], ["O", 0.7616, 0.1357, 0.3845], ["O", 0.4778, 0.781, 0.5447], ["O", 0.973, 0.0613, 0.6081], ["Ti", 0.8243, 0.6939, 0.6137], ["Ti", 0.1923, 0.1466, 0.756], ["O", 0.8962, 0.7998, 0.5317], ["Ti", 0.0755, 0.3861, 0.7058], ["Ti", 0.8429, 0.9605, 0.5376], ["Ti", 0.9277, 0.0239, 0.6832], ["Ti", 0.0154, 0.4924, 0.5862], ["Ti", 0.495, 0.7378, 0.4569], ["O", 0.7062, 0.4825, 0.4773], ["O", 0.0086, 0.5088, 0.6663], ["Ti", 0.5402, 0.4144, 0.7839], ["O", 0.2851, 0.8284, 0.67], ["O", 0.0479, 0.7145, 0.4712], ["O", 0.6882, 0.904, 0.3262], ["O", 0.3471, 0.3158, 0.7716], ["O", 0.2688, 0.3293, 0.4803], ["Ti", 0.755, 0.7902, 0.3478], ["O", 0.1614, 0.8638, 0.2621], ["O", 0.0814, 0.0651, 0.8179], ["O", 0.2601, 0.2764, 0.598], ["O", 0.0187, 0.1149, 0.5088], ["O", 0.3071, 0.6527, 0.4508], ["O", 0.5418, 0.01, 0.7421], ["O", 0.5289, 0.1334, 0.3547], ["H", 0.798, 0.3332, 0.2339], ["H", 0.8877, 0.7019, 0.2607], ["H", 0.2467, 0.6513, 0.217], ["H", 0.4127, 0.9619, 0.2747], ["H", 0.4245, 0.2651, 0.8908], ["H", 0.8821, 0.0619, 0.9137], ["H", 0.6398, 0.5584, 0.8695], ["H", 0.4285, 0.1488, 0.8571]]}, "structure_after_r2scan": {"lattice_angstrom": [[10.97, 0.0, 0.0], [-5.485, 9.5, 0.0], [0.0, 0.0, 23.22]], "sites_fractional": [["W", 0.1561, 0.6204, 0.0601], ["S", 0.822, 0.2866, 0.9928], ["S", 0.8243, 0.2877, 0.1274], ["W", 0.3227, 0.9545, 0.0606], ["S", 0.9894, 0.6207, 0.9926], ["S", 0.9896, 0.6207, 0.1276], ["W", 0.1566, 0.1208, 0.0601], ["S", 0.8231, 0.788, 0.9925], ["S", 0.8228, 0.7874, 0.1279], ["W", 0.3236, 0.454, 0.0595], ["S", 0.9897, 0.1203, 0.9926], ["S", 0.9899, 0.1208, 0.1277], ["W", 0.4891, 0.7869, 0.0608], ["S", 0.1564, 0.4541, 0.9921], ["S", 0.1568, 0.4524, 0.1267], ["W", 0.4896, 0.2874, 0.0602], ["S", 0.1566, 0.9541, 0.9925], ["S", 0.1558, 0.9546, 0.1279], ["W", 0.6563, 0.621, 0.06], ["S", 0.3233, 0.2869, 0.9922], ["S", 0.323, 0.2877, 0.1277], ["W", 0.8226, 0.9541, 0.0603], ["S", 0.4902, 0.622, 0.9924], ["S", 0.4894, 0.6197, 0.1279], ["W", 0.6555, 0.1205, 0.061], ["S", 0.3229, 0.7877, 0.993], ["S", 0.3227, 0.7875, 0.128], ["W", 0.8229, 0.4543, 0.0603], ["S", 0.4896, 0.1204, 0.9929], ["S", 0.4891, 0.1213, 0.1285], ["W", 0.9896, 0.7876, 0.0602], ["S", 0.6566, 0.4542, 0.9926], ["S", 0.656, 0.4547, 0.1275], ["W", 0.9898, 0.2869, 0.0597], ["S", 0.6542, 0.9538, 0.9941], ["S", 0.6562, 0.9537, 0.1285], ["O", 0.286, 0.4646, 0.3774], ["Ti", 0.5131, 0.1595, 0.7184], ["O", 0.7745, 0.0514, 0.6648], ["O", 0.0348, 0.2775, 0.4227], ["Ti", 0.4522, 0.6227, 0.7114], ["Ti", 0.7314, 0.1617, 0.6201], ["Ti", 0.3747, 0.0334, 0.4844], ["Ti", 0.6319, 0.9257, 0.7235], ["O", 0.1911, 0.6798, 0.5795], ["O", 0.8202, 0.3027, 0.4688], ["O", 0.5212, 0.5998, 0.5044], ["O", 0.3132, 0.9034, 0.4307], ["O", 0.6526, 0.5726, 0.5949], ["Ti", 0.8509, 0.4423, 0.7171], ["O", 0.1913, 0.0032, 0.5107], ["Ti", 0.118, 0.8057, 0.5542], ["O", 0.0336, 0.744, 0.744], ["O", 0.5765, 0.134, 0.4967], ["Ti", 0.7043, 0.3339, 0.5144], ["Ti", 0.8721, 0.6804, 0.4772], ["O", 0.3801, 0.5316, 0.2789], ["O", 0.5448, 0.047, 0.6216], ["O", 0.7236, 0.2716, 0.6877], ["O", 0.5559, 0.9305, 0.4272], ["Ti", 0.1094, 0.9491, 0.3358], ["Ti", 0.7313, 0.4717, 0.2996], ["O", 0.7859, 0.9787, 0.883], ["O", 0.7667, 0.9442, 0.4723], ["O", 0.1094, 0.4181, 0.5327], ["O", 0.082, 0.2174, 0.7205], ["O", 0.0581, 0.5136, 0.4239], ["O", 0.835, 0.8123, 0.6844], ["O", 0.5561, 0.4855, 0.8556], ["Ti", 0.8444, 0.6965, 0.7451], ["Ti", 0.8874, 0.9635, 0.8255], ["O", 0.0717, 0.9923, 0.7214], ["O", 0.2317, 0.6746, 0.3415], ["Ti", 0.1089, 0.7076, 0.2868], ["O", 0.5077, 0.3234, 0.5401], ["Ti", 0.17, 0.432, 0.4521], ["Ti", 0.1103, 0.2616, 0.5756], ["Ti", 0.4854, 0.5286, 0.3391], ["O", 0.2647, 0.525, 0.7263], ["O", 0.5016, 0.2967, 0.667], ["O", 0.5865, 0.5716, 0.7321], ["O", 0.3134, 0.0618, 0.7296], ["Ti", 0.4769, 0.4204, 0.479], ["O", 0.8279, 0.7498, 0.4181], ["O", 0.0797, 0.7711, 0.3627], ["O", 0.0783, 0.0176, 0.4052], ["O", 0.8156, 0.9958, 0.7596], ["O", 0.5311, 0.7658, 0.764], ["O", 0.3679, 0.1778, 0.4412], ["O", 0.7677, 0.5059, 0.7719], ["O", 0.0722, 0.8461, 0.6261], ["O", 0.0248, 0.324, 0.6291], ["O", 0.273, 0.122, 0.325], ["O", 0.1618, 0.5929, 0.2409], ["O", 0.5515, 0.2539, 0.7828], ["O", 0.9575, 0.384, 0.759], ["O", 0.5289, 0.3793, 0.3043], ["O", 0.7368, 0.3599, 0.2436], ["O", 0.9423, 0.6145, 0.5668], ["Ti", 0.4, 0.8542, 0.6092], ["O", 0.0233, 0.3803, 0.3188], ["O", 0.5017, 0.4171, 0.4025], ["O", 0.5179, 0.7866, 0.6568], ["O", 0.4724, 0.9192, 0.2907], ["O", 0.8074, 0.431, 0.3582], ["O", 0.7982, 0.3446, 0.5802], ["O", 0.4313, 0.5381, 0.6328], ["O", 0.933, 0.8812, 0.3077], ["O", 0.8407, 0.7822, 0.8125], ["Ti", 0.1797, 0.7158, 0.4155], ["O", 0.7381, 0.8303, 0.59], ["O", 0.8301, 0.5845, 0.6714], ["Ti", 0.5978, 0.999, 0.3498], ["Ti", 0.1622, 0.8811, 0.6986], ["Ti", 0.4716, 0.3865, 0.6126], ["O", 0.6808, 0.6345, 0.3117], ["Ti", 0.1722, 0.1264, 0.4633], ["Ti", 0.5561, 0.6901, 0.585], ["Ti", 0.2168, 0.5082, 0.3132], ["O", 0.3052, 0.1077, 0.8396], ["O", 0.3289, 0.9237, 0.5534], ["Ti", 0.7217, 0.0933, 0.4662], ["Ti", 0.441, 0.2281, 0.3587], ["O", 0.5531, 0.6889, 0.3918], ["Ti", 0.917, 0.3448, 0.3841], ["O", 0.9105, 0.6396, 0.2697], ["O", 0.7849, 0.102, 0.55], ["O", 0.7694, 0.1495, 0.3868], ["O", 0.4888, 0.7935, 0.5445], ["O", 0.989, 0.0708, 0.6122], ["Ti", 0.8355, 0.7054, 0.6169], ["Ti", 0.2018, 0.1505, 0.7678], ["O", 0.9139, 0.8132, 0.535], ["Ti", 0.0858, 0.3941, 0.7084], ["Ti", 0.8598, 0.9758, 0.5408], ["Ti", 0.9438, 0.0385, 0.6884], ["Ti", 0.0293, 0.5059, 0.5888], ["Ti", 0.4994, 0.746, 0.4589], ["O", 0.7205, 0.4952, 0.4809], ["O", 0.0216, 0.5192, 0.6683], ["Ti", 0.5473, 0.4263, 0.7828], ["O", 0.3002, 0.8418, 0.6724], ["O", 0.0616, 0.7282, 0.4741], ["O", 0.705, 0.9205, 0.3296], ["O", 0.354, 0.3274, 0.7688], ["O", 0.2812, 0.342, 0.4808], ["Ti", 0.7663, 0.8023, 0.3512], ["O", 0.1791, 0.8782, 0.2666], ["O", 0.0718, 0.0986, 0.8269], ["O", 0.2739, 0.2867, 0.5998], ["O", 0.0373, 0.1291, 0.5123], ["O", 0.3133, 0.6594, 0.4526], ["O", 0.5531, 0.023, 0.7439], ["O", 0.5372, 0.1414, 0.3556], ["H", 0.8206, 0.3538, 0.2369], ["H", 0.9049, 0.726, 0.2735], ["H", 0.2352, 0.6393, 0.2124], ["H", 0.4135, 0.9575, 0.2793], ["H", 0.3087, 0.1605, 0.8735], ["H", 0.7961, 0.0677, 0.895], ["H", 0.6311, 0.5757, 0.8688], ["H", 0.4026, 0.1436, 0.828]]}, "definitions": "The barrier for holes is the channel's valence edge less the insulator's, and that for electrons is the insulator's conduction edge less the channel's. By our own rule, the glass's valence edge passes over one filled level for every 20 anions, which in oxides usually puts it 0.2 to 0.7 eV under the highest, and with nitrogen can put it further. Its conduction edge passes over up to as many empty levels that are spread over fewer than ten atoms.", "run_times": ["r²SCAN and HSE06 on the channel in our DFT code, 2 runs (3 to 12 atoms): 22 to 28 s each on 16 vCPUs (AMD EPYC, Intel Xeon).", "melt, quench and vibrations of the glass with PET-MAD, 6 runs (105 atoms): 1,273 to 3,228 s each on 4 vCPUs (AMD EPYC, Intel Xeon).", "r²SCAN relaxation of the glass in our DFT code, 6 runs (105 atoms): 143 to 1,404 s each on 16 vCPUs (AMD EPYC, Intel Xeon).", "levels of the glass in our DFT code, once with HSE06 and twice with dielectric-dependent PBE0, 6 runs (105 atoms): 282 to 732 s each on 16 vCPUs (AMD EPYC).", "melt and quench of the film with PET-MAD, 16 runs (126 atoms): 887 to 2,590 s each on 4 vCPUs (AMD EPYC, Intel Xeon).", "relaxation of the sheet on the film with PET-MAD and D3, 16 runs (162 atoms): 383 to 640 s each on 4 vCPUs (AMD EPYC).", "r²SCAN+rVV10 relaxation of the stack in our DFT code, 16 runs (162 atoms): 61 to 363 s each on 16 vCPUs (AMD EPYC, Intel Xeon)."]}